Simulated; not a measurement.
{"material": "Ta₂AlC on H-terminated diamond(001)", "family": "contacts to diamond", "design": {"semiconductor": "diamond", "face": "(001)", "contact": "Ta2AlC", "termination": "H"}, "name": "Ta₂AlC on H-terminated diamond(001)", "semiconductor": "diamond", "semiconductor_face": "(001)", "contact": "Ta2AlC", "contact_structure": "MAX phase", "contact_space_group": "P6_3/mmc", "spin": "none, so any magnetic order is left out", "terminating_element": "H", "segregated_element": null, "method": "Periodic cells of alternating semiconductor and contact, each with two interfaces and its own orientation of the contact, which takes the strain. The learned potential PET-MAD chose each cell's endings and arrangement. Our DFT code then relaxed all but the semiconductor's middle in r²SCAN (PAW, 480 eV). The shape in which the cell was searched couldn't hold the diamond's dimers in straight rows, so after its relaxation it was doubled, its dimers were aligned, and the potential and then r²SCAN relaxed it again, on the same k-points. A barrier joins r²SCAN's Fermi level to the bulk's HSE06 band edges through the electrostatic potential in that middle, with spin–orbit coupling in the valence edge. It and the interface energy are means of the cell's two interfaces. The interface energy is against the bulk semiconductor and the strained contact, whose strain energy is the learned potential's, at the chemical potentials given, which are in the middle of any range that is left free, and against the pure element for any added atoms. That with no reservoir has each cell at the potentials that favour it least, of those that the two crystals allow. A relaxation has settled once its forces are under 0.12 eV/Å and the next step promises under 0.03 eV, or once they are under 0.35 eV/Å and two steps have gained under 0.03 eV.", "check_against_measurements": {"summary": "This method failed its comparison with measurements on such contacts. Against published hole barriers of 38 contacts on bare or terminated diamond, it was 0.62 eV off (root mean square), and 0.31 eV too high on average. The difference between two contacts or terminations was 0.66 eV off, which ties with the 0.67 eV of predicting none. Compounds and interface energies are unchecked. That comparison came before terminated faces were made to keep their order, and a rerun of most of those cases was no better. The calculated gap is 5.30 eV, against a measured 5.47 (as quoted by Baumann and Nemanich, Journal of Applied Physics 83, 2072, 1998). So these values are this method's, and aren't known to be a real contact's.", "properties": {}}, "notes": ["with one cell, the barrier is that of the arrangement found, and another search could give a different one", "every interface is clean and at 0 K; the search lets the outer 3 to 4 Å of each crystal mix, which for a reactive metal can take up most or all of the contact, as that may be only 11 Å thick", "the search is short and can miss the lowest arrangement, and the barriers have no image lowering or band bending", "the k-mesh is shifted to leave out the zone's centre, so states at a band's very edge aren't sampled; a negative barrier means that the Fermi level lies in the band, and its size is rough", "VASP supplied the band edges' small steps from the k-mesh to the true extrema, and the spin–orbit shift", "each face has one terminating atom for each of its outer atoms, and the search favoured arrangements that keep that layer on it under the contact"], "caution": "Some of these results are doubtful; see the notes after them.", "electron_barrier_eV": 4.95, "hole_barrier_eV": 0.35, "hse06_band_gap_eV": 5.3, "interface_energy_J_per_m2": 2.88, "interface_energy_with_no_reservoir_J_per_m2": 4.19, "values_are": "means over the cells", "cells_without_a_result": 0, "barrier_standard_error_eV": 0.14, "barrier_standard_error_is": "from the 0.14 eV by which such a contact's cells usually scatter", "chemical_potentials_against_the_elements_eV": {"C": 0.0, "Ta": -0.62, "Al": -1.24}, "cells": [{"contact_face": "(0001)", "contact_strains_percent": [-1.8, -5.5], "area_angstrom2": 76.1, "formula": "C280H24Al30Ta80", "electron_barrier_eV": 4.95, "hole_barrier_eV": 0.35, "interface_energy_J_per_m2": 2.88, "rough_electron_barriers_at_the_semiconductors_upper_and_lower_faces_from_the_field_in_its_middle_eV": [4.82, 5.08], "k_mesh": [6, 2, 1], "largest_force_eV_per_angstrom": 0.25, "relaxation_settled": true, "thickest_mixed_layer_angstrom": 0.0, "contact_atoms": 150, "contact_atoms_over_3.6_angstrom_from_the_semiconductors": 150, "structure_from_the_learned_potential": {"lattice_angstrom": [[-5.035, 0.0, 0.0], [-5.035, -15.106, 0.0], [-1.215, -3.524, 49.39]], "species": ["Ta", "Ta", "Ta", "Ta", "Ta", "C", "C", "C", "C", "C", "Ta", "Ta", "Ta", "Ta", "Ta", "H", "H", "H", "H", "H", "H", "C", "C", "C", "C", "C", "C", "C", "C", "C", "C", "C", "C", "C", "C", "C", "C", "C", "C", "C", "C", "C", "C", "C", "C", "C", "C", "C", "C", "C", "C", "C", "C", "C", "C", "C", "C", "C", "C", "C", "C", "C", "C", "C", "C", "C", "C", "C", "C", "C", "C", "C", "C", "C", "C", "C", "C", "C", "C", "C", "C", "C", "C", "C", "C", "C", "C", "C", "C", "C", "C", "C", "C", "C", "C", "C", "C", "C", "C", "C", "C", "C", "C", "C", "C", "C", "C", "C", "C", "C", "C", "C", "C", "C", "C", "C", "C", "C", "C", "C", "C", "C", "C", "C", "C", "C", "C", "C", "C", "C", "C", "C", "C", "C", "C", "C", "C", "C", "C", "C", "C", "H", "H", "H", "H", "H", "H", "Ta", "Ta", "Ta", "Ta", "Ta", "C", "C", "C", "C", "C", "Ta", "Ta", "Ta", "Ta", "Ta", "Al", "Al", "Al", "Al", "Al", "Ta", "Ta", "Ta", "Ta", "Ta", "C", "C", "C", "C", "C", "Ta", "Ta", "Ta", "Ta", "Ta", "Al", "Al", "Al", "Al", "Al", "Ta", "Ta", "Ta", "Ta", "Ta", "C", "C", "C", "C", "C", "Ta", "Ta", "Ta", "Ta", "Ta", "Al", "Al", "Al", "Al", "Al", "Ta", "Ta", "Ta", "Ta", "Ta", "C", "C", "C", "C", "C", "Ta", "Ta", "Ta", "Ta", "Ta", "H", "H", "H", "H", "H", "H", "C", "C", "C", "C", "C", "C", "C", "C", "C", "C", "C", "C", "C", "C", "C", "C", "C", "C", "C", "C", "C", "C", "C", "C", "C", "C", "C", "C", "C", "C", "C", "C", "C", "C", "C", "C", "C", "C", "C", "C", "C", "C", "C", "C", "C", "C", "C", "C", "C", "C", "C", "C", "C", "C", "C", "C", "C", "C", "C", "C", "C", "C", "C", "C", "C", "C", "C", "C", "C", "C", "C", "C", "C", "C", "C", "C", "C", "C", "C", "C", "C", "C", "C", "C", "C", "C", "C", "C", "C", "C", "C", "C", "C", "C", "C", "C", "C", "C", "C", "C", "C", "C", "C", "C", "C", "C", "C", "C", "C", "C", "C", "C", "C", "C", "C", "C", "C", "C", "C", "C", "H", "H", "H", "H", "H", "H", "Ta", "Ta", "Ta", "Ta", "Ta", "C", "C", "C", "C", "C", "Ta", "Ta", "Ta", "Ta", "Ta", "Al", "Al", "Al", "Al", "Al", "Ta", "Ta", "Ta", "Ta", "Ta", "C", "C", "C", "C", "C", "Ta", "Ta", "Ta", "Ta", "Ta", "Al", "Al", "Al", "Al", "Al", "Ta", "Ta", "Ta", "Ta", "Ta", "C", "C", "C", "C", "C", "Ta", "Ta", "Ta", "Ta", "Ta", "Al", "Al", "Al", "Al", "Al"], "cartesian_positions_angstrom": [[-3.444, -4.534, -13.83], [-0.926, -3.024, -13.83], [-0.925, -0.003, -13.829], [-3.444, -1.513, -13.829], [-5.962, -6.045, -13.83], [-4.266, -6.046, -12.524], [-1.747, -1.514, -12.522], [-4.265, -3.025, -12.522], [-1.747, -4.536, -12.522], [-4.265, -0.004, -12.521], [-5.091, -4.538, -11.237], [-2.571, -0.004, -11.236], [-2.571, -3.024, -11.236], [-5.09, -1.517, -11.235], [-2.573, -6.047, -11.237], [-5.008, -5.037, -8.06], [-5.015, -7.547, -8.048], [-2.532, -5.042, -8.052], [0.018, 0.006, -8.052], [-5.014, -2.515, -8.065], [-2.541, -2.522, -8.07], [-4.584, -7.547, -7.036], [-4.58, -5.035, -7.049], [-2.967, -5.038, -7.048], [-2.965, -2.52, -7.058], [-4.587, -2.515, -7.057], [-2.964, -7.547, -7.036], [-2.606, -1.265, -6.24], [-4.939, -3.772, -6.245], [-4.944, -6.283, -6.232], [-2.609, -6.285, -6.229], [-2.61, -3.776, -6.244], [-4.938, -1.261, -6.24], [-3.773, -1.265, -5.254], [-3.775, -3.771, -5.255], [-3.776, -6.289, -5.259], [-6.294, -6.288, -5.406], [-1.254, -1.267, -5.421], [-6.292, -3.771, -5.427], [-3.776, -2.518, -4.411], [-3.776, -0.01, -4.408], [-3.777, -5.026, -4.408], [-3.778, -7.556, -4.406], [-6.294, -5.028, -4.497], [-1.259, -2.521, -4.49], [-5.036, -5.036, -3.561], [-5.036, -2.518, -3.561], [-2.518, -5.036, -3.561], [-2.518, -2.518, -3.561], [-2.518, 0.0, -3.561], [0.0, 0.0, -3.561], [-5.036, -3.777, -2.67], [-5.036, -1.259, -2.67], [-2.518, -3.777, -2.67], [-2.518, -1.259, -2.67], [-5.036, -6.294, -2.67], [-2.518, -6.294, -2.67], [-3.777, -6.294, -1.78], [-3.777, -3.777, -1.78], [-6.294, -6.294, -1.78], [-6.294, -3.777, -1.78], [-1.259, -1.259, -1.78], [-3.777, -1.259, -1.78], [-3.777, -5.036, -0.89], [-3.777, -2.518, -0.89], [-6.294, -5.036, -0.89], [-1.259, -2.518, -0.89], [-1.259, 0.0, -0.89], [-3.777, 0.0, -0.89], [-2.518, -7.553, 0.0], [-2.518, -5.036, 0.0], [-5.036, -7.553, 0.0], [-5.036, -5.036, 0.0], [-5.036, -2.518, 0.0], [-2.518, -2.518, 0.0], [-2.518, -6.294, 0.89], [-2.518, -3.777, 0.89], [-5.036, -6.294, 0.89], [-5.036, -3.777, 0.89], [-5.036, -1.259, 0.89], [-2.518, -1.259, 0.89], [-3.777, -1.259, 1.78], [-6.294, -6.294, 1.78], [-1.259, -1.259, 1.78], [-3.777, -6.294, 1.78], [-3.777, -3.777, 1.78], [-1.259, -3.777, 1.78], [-6.294, -7.553, 2.67], [-6.294, -5.036, 2.67], [-3.777, -7.553, 2.67], [-3.777, -5.036, 2.67], [-3.777, -2.518, 2.67], [-1.259, -2.518, 2.67], [-2.518, -2.518, 3.561], [-5.036, -7.553, 3.561], [-5.036, -2.518, 3.561], [-2.518, -7.553, 3.561], [-2.518, -5.036, 3.561], [-5.036, -5.036, 3.561], [-5.038, -6.294, 4.446], [-2.519, -3.777, 4.457], [-5.037, -3.778, 4.446], [-2.518, -1.26, 4.455], [-5.036, -1.256, 4.446], [-2.519, -6.294, 4.456], [-1.244, -3.776, 5.344], [-3.794, -6.296, 5.343], [-6.28, -6.296, 5.344], [-3.794, -3.775, 5.343], [-1.244, -1.259, 5.342], [-3.793, -1.26, 5.341], [-3.789, -7.556, 6.23], [-3.79, -2.516, 6.231], [-6.284, -7.556, 6.231], [-1.248, -2.515, 6.231], [-3.793, -5.036, 6.231], [-6.28, -5.036, 6.232], [-2.518, -5.036, 7.066], [-5.037, -0.007, 7.176], [-2.519, -2.517, 7.066], [-5.036, -7.552, 7.174], [-5.038, -2.519, 7.174], [-5.036, -5.036, 7.176], [-2.517, -3.778, 7.919], [-2.517, -6.294, 7.919], [-2.517, -1.254, 7.926], [-5.038, -1.258, 8.104], [-5.036, -6.296, 8.103], [-5.035, -3.775, 8.103], [-3.682, -6.296, 8.907], [-1.36, -1.263, 8.914], [-3.682, -3.775, 8.906], [-3.677, -1.263, 8.91], [-1.353, -3.774, 8.911], [-6.388, -6.293, 8.911], [-3.328, -5.036, 9.715], [-1.706, -0.004, 9.725], [-3.322, -0.002, 9.715], [-1.712, -5.034, 9.721], [-1.71, -2.522, 9.728], [-3.322, -2.522, 9.719], [-3.756, -5.035, 10.722], [-6.321, -5.036, 10.731], [-3.757, -7.55, 10.726], [-3.744, -0.01, 10.726], [-3.756, -2.518, 10.724], [-1.28, -2.519, 10.737], [-3.786, -3.527, 14.053], [-3.786, -6.55, 14.054], [-6.302, -5.037, 14.055], [-3.787, -0.505, 14.056], [-1.268, -2.018, 14.056], [-2.96, -5.038, 15.338], [-2.959, -2.017, 15.339], [-0.442, -0.505, 15.34], [-5.474, -6.55, 15.34], [-5.474, -3.526, 15.34], [-2.133, -3.526, 16.648], [-7.169, -6.545, 16.648], [-4.654, -5.036, 16.65], [-2.134, -0.506, 16.651], [-4.652, -2.013, 16.651], [-1.324, -2.02, 18.921], [-3.842, -0.507, 18.921], [-3.841, -6.551, 18.921], [-6.36, -5.04, 18.921], [-3.841, -3.53, 18.921], [-4.654, -2.016, 21.21], [-2.136, -0.505, 21.21], [-7.172, -6.548, 21.21], [-4.654, -5.037, 21.21], [-2.136, -3.526, 21.21], [-5.475, -3.528, 22.515], [-2.958, -2.017, 22.515], [-0.44, -0.507, 22.515], [-5.475, -6.549, 22.515], [-2.958, -5.038, 22.515], [-1.264, -2.017, 23.82], [-3.781, -0.506, 23.82], [-3.781, -6.549, 23.82], [-6.299, -5.038, 23.82], [-3.781, -3.528, 23.82], [-4.591, -2.021, 26.104], [-2.074, -0.51, 26.104], [-7.109, -6.552, 26.104], [-4.591, -5.042, 26.104], [-2.074, -3.531, 26.104], [-1.266, -2.014, 28.389], [-3.784, -0.504, 28.389], [-3.784, -6.546, 28.389], [-6.302, -5.036, 28.389], [-3.784, -3.525, 28.389], [-5.476, -3.526, 29.692], [-2.958, -2.015, 29.692], [-0.441, -0.504, 29.692], [-5.476, -6.547, 29.692], [-2.958, -5.036, 29.692], [-4.652, -2.013, 30.999], [-2.135, -0.502, 30.999], [-7.17, -6.545, 30.999], [-4.652, -5.034, 30.999], [-2.135, -3.523, 30.999], [-1.326, -2.019, 33.288], [-3.844, -0.509, 33.288], [-3.844, -6.551, 33.289], [-6.362, -5.04, 33.288], [-3.844, -3.53, 33.289], [-5.961, -12.088, -13.83], [-3.444, -10.577, -13.83], [-3.444, -7.556, -13.83], [-5.962, -9.066, -13.831], [-8.479, -13.598, -13.83], [-6.782, -13.6, -12.522], [-4.266, -9.068, -12.524], [-6.783, -10.578, -12.523], [-4.265, -12.089, -12.522], [-6.783, -7.557, -12.523], [-7.607, -12.091, -11.236], [-5.091, -7.558, -11.238], [-5.091, -10.578, -11.237], [-7.608, -9.07, -11.237], [-5.09, -13.6, -11.236], [-7.573, -12.593, -8.048], [-7.58, -15.105, -8.057], [-5.024, -12.601, -8.044], [-2.528, -7.544, -8.04], [-7.567, -10.07, -8.045], [-5.012, -10.076, -8.05], [-8.005, -15.111, -7.044], [-8.004, -12.596, -7.038], [-4.589, -12.598, -7.038], [-4.581, -10.073, -7.041], [-7.999, -10.071, -7.038], [-4.582, -15.107, -7.047], [-4.942, -8.812, -6.236], [-7.645, -11.333, -6.234], [-7.643, -13.859, -6.233], [-4.941, -13.859, -6.231], [-4.942, -11.334, -6.235], [-7.645, -8.81, -6.232], [-6.293, -8.806, -5.418], [-6.294, -11.338, -5.418], [-6.291, -13.855, -5.408], [-8.81, -13.854, -5.259], [-3.776, -8.816, -5.254], [-8.812, -11.327, -5.256], [-6.294, -10.071, -4.491], [-6.294, -7.554, -4.486], [-6.295, -12.59, -4.486], [-6.294, -15.112, -4.496], [-8.812, -12.587, -4.407], [-3.777, -10.072, -4.407], [-7.553, -12.589, -3.561], [-7.553, -10.071, -3.561], [-5.035, -12.589, -3.561], [-5.035, -10.071, -3.561], [-5.035, -7.553, -3.561], [-2.518, -7.553, -3.561], [-7.553, -11.33, -2.67], [-7.553, -8.812, -2.67], [-5.035, -11.33, -2.67], [-5.035, -8.812, -2.67], [-7.553, -13.848, -2.67], [-5.035, -13.848, -2.67], [-6.294, -13.848, -1.78], [-6.294, -11.33, -1.78], [-8.812, -13.848, -1.78], [-8.812, -11.33, -1.78], [-3.777, -8.812, -1.78], [-6.294, -8.812, -1.78], [-6.294, -12.589, -0.89], [-6.294, -10.071, -0.89], [-8.812, -12.589, -0.89], [-3.777, -10.071, -0.89], [-3.777, -7.553, -0.89], [-6.294, -7.553, -0.89], [-5.035, -15.106, 0.0], [-5.035, -12.589, 0.0], [-7.553, -15.106, 0.0], [-7.553, -12.589, 0.0], [-7.553, -10.071, 0.0], [-5.035, -10.071, 0.0], [-5.035, -13.848, 0.89], [-5.035, -11.33, 0.89], [-7.553, -13.848, 0.89], [-7.553, -11.33, 0.89], [-7.553, -8.812, 0.89], [-5.035, -8.812, 0.89], [-6.294, -8.812, 1.78], [-8.812, -13.848, 1.78], [-3.777, -8.812, 1.78], [-6.294, -13.848, 1.78], [-6.294, -11.33, 1.78], [-3.777, -11.33, 1.78], [-8.812, -15.106, 2.67], [-8.812, -12.589, 2.67], [-6.294, -15.106, 2.67], [-6.294, -12.589, 2.67], [-6.294, -10.071, 2.67], [-3.777, -10.071, 2.67], [-5.035, -10.071, 3.561], [-7.553, -15.106, 3.561], [-7.553, -10.071, 3.561], [-5.035, -15.106, 3.561], [-5.035, -12.589, 3.561], [-7.553, -12.589, 3.561], [-7.555, -13.845, 4.451], [-5.039, -11.33, 4.442], [-7.555, -11.332, 4.451], [-5.037, -8.814, 4.446], [-7.554, -8.81, 4.455], [-5.039, -13.847, 4.442], [-3.795, -11.33, 5.336], [-6.281, -13.85, 5.338], [-8.83, -13.849, 5.336], [-6.282, -11.329, 5.338], [-3.793, -8.812, 5.341], [-6.28, -8.813, 5.341], [-6.284, -15.107, 6.232], [-6.286, -10.073, 6.231], [-8.826, -15.106, 6.229], [-3.792, -10.073, 6.229], [-6.291, -12.59, 6.227], [-8.822, -12.59, 6.225], [-5.038, -12.59, 7.168], [-7.554, -7.556, 7.066], [-5.039, -10.066, 7.176], [-7.556, -15.106, 7.066], [-7.558, -10.074, 7.067], [-7.558, -12.59, 7.068], [-5.037, -11.33, 8.096], [-5.038, -13.848, 8.097], [-5.036, -8.813, 8.102], [-7.553, -8.818, 7.926], [-7.554, -13.847, 7.911], [-7.554, -11.332, 7.911], [-6.393, -13.848, 8.909], [-3.677, -8.808, 8.912], [-6.392, -11.331, 8.907], [-6.396, -8.805, 8.912], [-3.682, -11.329, 8.908], [-8.718, -13.846, 8.908], [-6.736, -12.589, 9.723], [-3.323, -7.55, 9.72], [-6.747, -7.547, 9.726], [-3.319, -12.589, 9.715], [-3.322, -10.068, 9.718], [-6.742, -10.067, 9.72], [-6.312, -12.586, 10.731], [-8.774, -12.59, 10.727], [-6.311, -15.117, 10.732], [-6.318, -7.551, 10.735], [-6.313, -10.06, 10.727], [-3.745, -10.064, 10.728], [-6.305, -11.08, 14.054], [-6.305, -14.103, 14.054], [-8.824, -12.591, 14.056], [-6.303, -8.058, 14.056], [-3.787, -9.571, 14.056], [-5.48, -12.591, 15.339], [-5.477, -9.57, 15.34], [-2.959, -8.058, 15.339], [-7.993, -14.103, 15.341], [-7.993, -11.079, 15.341], [-4.652, -11.08, 16.648], [-9.687, -14.098, 16.648], [-7.173, -12.589, 16.651], [-4.652, -8.058, 16.651], [-7.17, -9.566, 16.652], [-3.842, -9.573, 18.922], [-6.36, -8.06, 18.921], [-6.36, -14.104, 18.921], [-8.878, -12.593, 18.922], [-6.36, -11.083, 18.921], [-7.172, -9.569, 21.21], [-4.654, -8.058, 21.21], [-9.69, -14.101, 21.21], [-7.172, -12.59, 21.21], [-4.654, -11.08, 21.21], [-7.993, -11.081, 22.515], [-5.475, -9.57, 22.515], [-2.958, -8.06, 22.515], [-7.993, -14.102, 22.515], [-5.476, -12.592, 22.515], [-3.781, -9.57, 23.82], [-6.299, -8.059, 23.82], [-6.299, -14.102, 23.82], [-8.817, -12.591, 23.82], [-6.299, -11.081, 23.82], [-7.109, -9.574, 26.104], [-4.591, -8.063, 26.104], [-9.627, -14.106, 26.104], [-7.109, -12.595, 26.104], [-4.591, -11.084, 26.104], [-3.784, -9.567, 28.389], [-6.302, -8.057, 28.389], [-6.302, -14.099, 28.389], [-8.819, -12.589, 28.389], [-6.302, -11.078, 28.389], [-7.994, -11.079, 29.692], [-5.476, -9.568, 29.692], [-2.958, -8.058, 29.692], [-7.994, -14.1, 29.692], [-5.476, -12.59, 29.692], [-7.17, -9.566, 30.998], [-4.653, -8.055, 30.999], [-9.688, -14.098, 30.999], [-7.17, -12.587, 30.998], [-4.653, -11.076, 30.998], [-3.844, -9.572, 33.288], [-6.362, -8.062, 33.288], [-6.362, -14.104, 33.288], [-8.88, -12.594, 33.288], [-6.362, -11.083, 33.288]]}, "structure_relaxed_in_r2scan": {"lattice_angstrom": [[-5.035, 0.0, 0.0], [-5.035, -15.106, 0.0], [-1.221, -3.524, 49.464]], "species": ["Ta", "Ta", "Ta", "Ta", "Ta", "C", "C", "C", "C", "C", "Ta", "Ta", "Ta", "Ta", "Ta", "H", "H", "H", "H", "H", "H", "C", "C", "C", "C", "C", "C", "C", "C", "C", "C", "C", "C", "C", "C", "C", "C", "C", "C", "C", "C", "C", "C", "C", "C", "C", "C", "C", "C", "C", "C", "C", "C", "C", "C", "C", "C", "C", "C", "C", "C", "C", "C", "C", "C", "C", "C", "C", "C", "C", "C", "C", "C", "C", "C", "C", "C", "C", "C", "C", "C", "C", "C", "C", "C", "C", "C", "C", "C", "C", "C", "C", "C", "C", "C", "C", "C", "C", "C", "C", "C", "C", "C", "C", "C", "C", "C", "C", "C", "C", "C", "C", "C", "C", "C", "C", "C", "C", "C", "C", "C", "C", "C", "C", "C", "C", "C", "C", "C", "C", "C", "C", "C", "C", "C", "C", "C", "C", "C", "C", "C", "H", "H", "H", "H", "H", "H", "Ta", "Ta", "Ta", "Ta", "Ta", "C", "C", "C", "C", "C", "Ta", "Ta", "Ta", "Ta", "Ta", "Al", "Al", "Al", "Al", "Al", "Ta", "Ta", "Ta", "Ta", "Ta", "C", "C", "C", "C", "C", "Ta", "Ta", "Ta", "Ta", "Ta", "Al", "Al", "Al", "Al", "Al", "Ta", "Ta", "Ta", "Ta", "Ta", "C", "C", "C", "C", "C", "Ta", "Ta", "Ta", "Ta", "Ta", "Al", "Al", "Al", "Al", "Al", "Ta", "Ta", "Ta", "Ta", "Ta", "C", "C", "C", "C", "C", "Ta", "Ta", "Ta", "Ta", "Ta", "H", "H", "H", "H", "H", "H", "C", "C", "C", "C", "C", "C", "C", "C", "C", "C", "C", "C", "C", "C", "C", "C", "C", "C", "C", "C", "C", "C", "C", "C", "C", "C", "C", "C", "C", "C", "C", "C", "C", "C", "C", "C", "C", "C", "C", "C", "C", "C", "C", "C", "C", "C", "C", "C", "C", "C", "C", "C", "C", "C", "C", "C", "C", "C", "C", "C", "C", "C", "C", "C", "C", "C", "C", "C", "C", "C", "C", "C", "C", "C", "C", "C", "C", "C", "C", "C", "C", "C", "C", "C", "C", "C", "C", "C", "C", "C", "C", "C", "C", "C", "C", "C", "C", "C", "C", "C", "C", "C", "C", "C", "C", "C", "C", "C", "C", "C", "C", "C", "C", "C", "C", "C", "C", "C", "C", "C", "H", "H", "H", "H", "H", "H", "Ta", "Ta", "Ta", "Ta", "Ta", "C", "C", "C", "C", "C", "Ta", "Ta", "Ta", "Ta", "Ta", "Al", "Al", "Al", "Al", "Al", "Ta", "Ta", "Ta", "Ta", "Ta", "C", "C", "C", "C", "C", "Ta", "Ta", "Ta", "Ta", "Ta", "Al", "Al", "Al", "Al", "Al", "Ta", "Ta", "Ta", "Ta", "Ta", "C", "C", "C", "C", "C", "Ta", "Ta", "Ta", "Ta", "Ta", "Al", "Al", "Al", "Al", "Al"], "cartesian_positions_angstrom": [[-3.433, -4.541, -13.926], [-0.915, -3.03, -13.927], [-0.915, -0.009, -13.927], [-3.433, -1.52, -13.926], [-5.95, -6.052, -13.927], [-4.26, -6.049, -12.63], [-1.743, -1.517, -12.632], [-4.26, -3.028, -12.63], [-1.743, -4.538, -12.632], [-4.26, -0.006, -12.63], [-5.09, -4.532, -11.368], [-2.57, 0.0, -11.366], [-2.57, -3.021, -11.367], [-5.091, -1.511, -11.369], [-2.57, -6.042, -11.368], [-5.012, -5.037, -8.059], [-5.011, -7.554, -8.062], [-2.541, -5.036, -8.059], [0.022, 0.002, -8.062], [-5.011, -2.518, -8.063], [-2.538, -2.515, -8.063], [-4.586, -7.554, -7.053], [-4.586, -5.034, -7.05], [-2.966, -5.037, -7.051], [-2.965, -2.518, -7.054], [-4.586, -2.516, -7.054], [-2.965, -7.552, -7.054], [-2.61, -1.259, -6.245], [-4.945, -3.774, -6.243], [-4.944, -6.295, -6.243], [-2.607, -6.295, -6.241], [-2.609, -3.776, -6.244], [-4.945, -1.258, -6.244], [-3.777, -1.258, -5.254], [-3.776, -3.777, -5.254], [-3.776, -6.294, -5.253], [-6.293, -6.29, -5.429], [-1.26, -1.258, -5.434], [-6.295, -3.775, -5.434], [-3.777, -2.518, -4.406], [-3.776, -0.0, -4.404], [-3.777, -5.035, -4.404], [-3.776, -7.553, -4.403], [-6.294, -5.032, -4.501], [-1.259, -2.516, -4.504], [-5.036, -5.036, -3.561], [-5.036, -2.518, -3.561], [-2.518, -5.036, -3.561], [-2.518, -2.518, -3.561], [-2.518, 0.0, -3.561], [0.0, 0.0, -3.561], [-5.036, -3.777, -2.67], [-5.036, -1.259, -2.67], [-2.518, -3.777, -2.67], [-2.518, -1.259, -2.67], [-5.036, -6.294, -2.67], [-2.518, -6.294, -2.67], [-3.777, -6.294, -1.78], [-3.777, -3.777, -1.78], [-6.294, -6.294, -1.78], [-6.294, -3.777, -1.78], [-1.259, -1.259, -1.78], [-3.777, -1.259, -1.78], [-3.777, -5.036, -0.89], [-3.777, -2.518, -0.89], [-6.294, -5.036, -0.89], [-1.259, -2.518, -0.89], [-1.259, 0.0, -0.89], [-3.777, 0.0, -0.89], [-2.518, -7.553, 0.0], [-2.518, -5.036, 0.0], [-5.036, -7.553, 0.0], [-5.036, -5.036, 0.0], [-5.036, -2.518, 0.0], [-2.518, -2.518, 0.0], [-2.518, -6.294, 0.89], [-2.518, -3.777, 0.89], [-5.036, -6.294, 0.89], [-5.036, -3.777, 0.89], [-5.036, -1.259, 0.89], [-2.518, -1.259, 0.89], [-3.777, -1.259, 1.78], [-6.294, -6.294, 1.78], [-1.259, -1.259, 1.78], [-3.777, -6.294, 1.78], [-3.777, -3.777, 1.78], [-1.259, -3.777, 1.78], [-6.294, -7.553, 2.67], [-6.294, -5.036, 2.67], [-3.777, -7.553, 2.67], [-3.777, -5.036, 2.67], [-3.777, -2.518, 2.67], [-1.259, -2.518, 2.67], [-2.518, -2.518, 3.561], [-5.036, -7.553, 3.561], [-5.036, -2.518, 3.561], [-2.518, -7.553, 3.561], [-2.518, -5.036, 3.561], [-5.036, -5.036, 3.561], [-5.037, -6.295, 4.446], [-2.52, -3.777, 4.459], [-5.037, -3.776, 4.446], [-2.519, -1.259, 4.457], [-5.037, -1.258, 4.444], [-2.519, -6.294, 4.459], [-1.244, -3.777, 5.344], [-3.794, -6.295, 5.344], [-6.28, -6.295, 5.344], [-3.794, -3.777, 5.344], [-1.244, -1.26, 5.341], [-3.794, -1.261, 5.341], [-3.795, -7.554, 6.233], [-3.795, -2.518, 6.233], [-6.281, -7.555, 6.233], [-1.246, -2.517, 6.233], [-3.791, -5.036, 6.231], [-6.285, -5.036, 6.231], [-2.52, -5.037, 7.069], [-5.037, 0.0, 7.176], [-2.521, -2.519, 7.066], [-5.038, -7.552, 7.181], [-5.038, -2.522, 7.18], [-5.038, -5.036, 7.173], [-2.521, -3.777, 7.918], [-2.521, -6.297, 7.918], [-2.52, -1.26, 7.918], [-5.04, -1.259, 8.103], [-5.04, -6.291, 8.106], [-5.04, -3.782, 8.106], [-3.688, -6.294, 8.913], [-1.354, -1.261, 8.914], [-3.688, -3.78, 8.912], [-3.688, -1.262, 8.911], [-1.356, -3.779, 8.915], [-6.391, -6.293, 8.915], [-3.33, -5.037, 9.726], [-1.709, -0.001, 9.724], [-3.328, -0.002, 9.718], [-1.711, -5.036, 9.73], [-1.712, -2.52, 9.724], [-3.33, -2.521, 9.721], [-3.752, -5.037, 10.736], [-6.322, -5.036, 10.739], [-3.757, -7.554, 10.73], [-3.753, -0.002, 10.726], [-3.755, -2.519, 10.73], [-1.285, -2.522, 10.732], [-3.794, -3.524, 14.098], [-3.794, -6.546, 14.098], [-6.309, -5.035, 14.096], [-3.793, -0.503, 14.098], [-1.273, -2.014, 14.097], [-2.963, -5.041, 15.36], [-2.963, -2.02, 15.36], [-0.446, -0.509, 15.361], [-5.482, -6.552, 15.362], [-5.482, -3.531, 15.362], [-2.136, -3.534, 16.656], [-7.172, -6.555, 16.656], [-4.654, -5.044, 16.657], [-2.136, -0.512, 16.656], [-4.654, -2.023, 16.657], [-1.334, -2.018, 18.94], [-3.851, -0.507, 18.94], [-3.851, -6.55, 18.94], [-6.369, -5.039, 18.94], [-3.851, -3.529, 18.94], [-4.654, -2.016, 21.21], [-2.137, -0.505, 21.21], [-7.172, -6.548, 21.21], [-4.654, -5.038, 21.21], [-2.137, -3.527, 21.21], [-5.472, -3.526, 22.517], [-2.955, -2.015, 22.517], [-0.437, -0.504, 22.517], [-5.472, -6.547, 22.517], [-2.955, -5.036, 22.517], [-1.254, -2.014, 23.822], [-3.771, -0.504, 23.822], [-3.771, -6.546, 23.822], [-6.289, -5.036, 23.822], [-3.771, -3.525, 23.822], [-4.576, -2.015, 26.097], [-2.059, -0.505, 26.097], [-7.094, -6.547, 26.097], [-4.576, -5.036, 26.097], [-2.059, -3.526, 26.097], [-1.254, -2.014, 28.373], [-3.772, -0.504, 28.373], [-3.772, -6.546, 28.373], [-6.289, -5.036, 28.373], [-3.772, -3.525, 28.373], [-5.473, -3.526, 29.678], [-2.955, -2.015, 29.678], [-0.437, -0.504, 29.678], [-5.473, -6.547, 29.678], [-2.955, -5.036, 29.678], [-4.655, -2.016, 30.985], [-2.137, -0.506, 30.985], [-7.172, -6.548, 30.985], [-4.655, -5.037, 30.985], [-2.137, -3.527, 30.985], [-1.334, -2.018, 33.255], [-3.852, -0.507, 33.254], [-3.852, -6.55, 33.254], [-6.369, -5.039, 33.255], [-3.852, -3.529, 33.254], [-5.95, -12.094, -13.927], [-3.433, -10.584, -13.926], [-3.433, -7.562, -13.926], [-5.95, -9.073, -13.927], [-8.469, -13.605, -13.926], [-6.779, -13.602, -12.632], [-4.26, -9.07, -12.63], [-6.778, -10.581, -12.632], [-4.26, -12.091, -12.63], [-6.778, -7.559, -12.632], [-7.605, -12.085, -11.367], [-5.09, -7.553, -11.368], [-5.09, -10.574, -11.368], [-7.605, -9.064, -11.368], [-5.091, -13.595, -11.369], [-7.577, -12.592, -8.062], [-7.58, -15.103, -8.06], [-5.013, -12.588, -8.064], [-2.541, -7.551, -8.063], [-7.575, -10.073, -8.055], [-5.012, -10.069, -8.056], [-8.004, -15.103, -7.051], [-8.003, -12.589, -7.053], [-4.588, -12.589, -7.055], [-4.586, -10.071, -7.047], [-8.0, -10.071, -7.046], [-4.589, -15.106, -7.054], [-4.946, -8.811, -6.241], [-7.643, -11.333, -6.241], [-7.642, -13.846, -6.241], [-4.944, -13.847, -6.243], [-4.945, -11.332, -6.242], [-7.644, -8.808, -6.241], [-6.295, -8.811, -5.428], [-6.294, -11.332, -5.429], [-6.292, -13.851, -5.43], [-8.812, -13.848, -5.253], [-3.776, -8.811, -5.252], [-8.812, -11.33, -5.252], [-6.294, -10.072, -4.501], [-6.294, -7.55, -4.501], [-6.294, -12.592, -4.501], [-6.294, -15.109, -4.501], [-8.812, -12.589, -4.403], [-3.777, -10.071, -4.404], [-7.553, -12.589, -3.561], [-7.553, -10.071, -3.561], [-5.035, -12.589, -3.561], [-5.035, -10.071, -3.561], [-5.035, -7.553, -3.561], [-2.518, -7.553, -3.561], [-7.553, -11.33, -2.67], [-7.553, -8.812, -2.67], [-5.035, -11.33, -2.67], [-5.035, -8.812, -2.67], [-7.553, -13.848, -2.67], [-5.035, -13.848, -2.67], [-6.294, -13.848, -1.78], [-6.294, -11.33, -1.78], [-8.812, -13.848, -1.78], [-8.812, -11.33, -1.78], [-3.777, -8.812, -1.78], [-6.294, -8.812, -1.78], [-6.294, -12.589, -0.89], [-6.294, -10.071, -0.89], [-8.812, -12.589, -0.89], [-3.777, -10.071, -0.89], [-3.777, -7.553, -0.89], [-6.294, -7.553, -0.89], [-5.035, -15.106, 0.0], [-5.035, -12.589, 0.0], [-7.553, -15.106, 0.0], [-7.553, -12.589, 0.0], [-7.553, -10.071, 0.0], [-5.035, -10.071, 0.0], [-5.035, -13.848, 0.89], [-5.035, -11.33, 0.89], [-7.553, -13.848, 0.89], [-7.553, -11.33, 0.89], [-7.553, -8.812, 0.89], [-5.035, -8.812, 0.89], [-6.294, -8.812, 1.78], [-8.812, -13.848, 1.78], [-3.777, -8.812, 1.78], [-6.294, -13.848, 1.78], [-6.294, -11.33, 1.78], [-3.777, -11.33, 1.78], [-8.812, -15.106, 2.67], [-8.812, -12.589, 2.67], [-6.294, -15.106, 2.67], [-6.294, -12.589, 2.67], [-6.294, -10.071, 2.67], [-3.777, -10.071, 2.67], [-5.035, -10.071, 3.561], [-7.553, -15.106, 3.561], [-7.553, -10.071, 3.561], [-5.035, -15.106, 3.561], [-5.035, -12.589, 3.561], [-7.553, -12.589, 3.561], [-7.554, -13.848, 4.456], [-5.036, -11.33, 4.442], [-7.554, -11.33, 4.456], [-5.037, -8.812, 4.444], [-7.554, -8.812, 4.457], [-5.036, -13.848, 4.442], [-3.794, -11.33, 5.34], [-6.279, -13.848, 5.34], [-8.829, -13.848, 5.34], [-6.279, -11.331, 5.34], [-3.794, -8.811, 5.34], [-6.28, -8.812, 5.341], [-6.282, -15.107, 6.23], [-6.282, -10.071, 6.23], [-8.829, -15.107, 6.229], [-3.793, -10.07, 6.229], [-6.28, -12.59, 6.231], [-8.829, -12.589, 6.23], [-5.037, -12.589, 7.179], [-7.556, -7.555, 7.066], [-5.037, -10.074, 7.176], [-7.556, -15.107, 7.066], [-7.555, -10.072, 7.067], [-7.555, -12.59, 7.066], [-5.039, -11.331, 8.105], [-5.04, -13.849, 8.105], [-5.039, -8.815, 8.104], [-7.556, -8.813, 7.919], [-7.554, -13.848, 7.918], [-7.554, -11.331, 7.918], [-6.389, -13.848, 8.913], [-3.688, -8.812, 8.912], [-6.389, -11.333, 8.913], [-6.39, -8.814, 8.914], [-3.688, -11.33, 8.91], [-8.724, -13.849, 8.91], [-6.743, -12.59, 9.726], [-3.331, -7.553, 9.722], [-6.748, -7.554, 9.721], [-3.326, -12.59, 9.717], [-3.329, -10.071, 9.72], [-6.745, -10.074, 9.723], [-6.317, -12.59, 10.734], [-8.787, -12.59, 10.726], [-6.319, -15.111, 10.732], [-6.322, -7.551, 10.73], [-6.32, -10.07, 10.731], [-3.754, -10.072, 10.728], [-6.309, -11.077, 14.097], [-6.309, -14.099, 14.097], [-8.828, -12.588, 14.097], [-6.309, -8.056, 14.097], [-3.793, -9.567, 14.098], [-5.481, -12.594, 15.361], [-5.481, -9.573, 15.362], [-2.963, -8.062, 15.36], [-7.999, -14.105, 15.36], [-7.999, -11.084, 15.36], [-4.654, -11.087, 16.657], [-9.689, -14.108, 16.657], [-7.172, -12.597, 16.656], [-4.654, -8.065, 16.657], [-7.172, -9.576, 16.656], [-3.851, -9.571, 18.94], [-6.369, -8.061, 18.94], [-6.369, -14.103, 18.94], [-8.886, -12.592, 18.94], [-6.369, -11.082, 18.94], [-7.172, -9.569, 21.21], [-4.654, -8.059, 21.21], [-9.69, -14.101, 21.21], [-7.172, -12.591, 21.21], [-4.654, -11.08, 21.21], [-7.99, -11.079, 22.517], [-5.472, -9.568, 22.517], [-2.955, -8.058, 22.517], [-7.99, -14.1, 22.517], [-5.472, -12.59, 22.517], [-3.771, -9.568, 23.822], [-6.289, -8.057, 23.822], [-6.289, -14.099, 23.822], [-8.807, -12.589, 23.822], [-6.289, -11.078, 23.822], [-7.094, -9.568, 26.097], [-4.576, -8.058, 26.097], [-9.612, -14.1, 26.097], [-7.094, -12.59, 26.097], [-4.576, -11.079, 26.097], [-3.772, -9.568, 28.373], [-6.289, -8.057, 28.373], [-6.289, -14.1, 28.373], [-8.807, -12.589, 28.373], [-6.289, -11.078, 28.373], [-7.99, -11.079, 29.678], [-5.473, -9.568, 29.678], [-2.955, -8.058, 29.678], [-7.99, -14.1, 29.678], [-5.473, -12.59, 29.678], [-7.172, -9.569, 30.985], [-4.655, -8.059, 30.985], [-9.69, -14.101, 30.985], [-7.172, -12.591, 30.985], [-4.655, -11.08, 30.985], [-3.852, -9.571, 33.254], [-6.369, -8.061, 33.255], [-6.369, -14.103, 33.255], [-8.887, -12.592, 33.254], [-6.369, -11.082, 33.255]]}}], "notes_on_the_results": {"notes": ["at hole barriers under 0.59 eV the Fermi level is inside r²SCAN's own valence band, whose holes may hold the barrier up", "the search could add or remove atoms at the chemical potentials given, as if from a reservoir, and the interface energy includes what that gained; had the two crystals been their only source, with pure elements left over, the same cells would give 4.19 J/m², or less if those elements reacted in turn"]}, "run_times": ["structure search with the learned potential PET-MAD, 2 runs (207 to 281 atoms): 2,157 to 2,541 s each on 16 vCPUs (AMD EPYC).", "r²SCAN relaxation in our DFT code (207 atoms): 564 s on 16 vCPUs (Intel Xeon).", "relaxation with the learned potential PET-MAD (414 atoms): 247 s on 60 vCPUs (Intel Xeon).", "r²SCAN relaxation in our DFT code (414 atoms): 1,647 s on 60 vCPUs (Intel Xeon).", "r²SCAN single point in our DFT code (414 atoms): 535 s on 60 vCPUs (Intel Xeon)."]}